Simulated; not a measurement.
{"formula": "Y3Mg2RhPt2Zn", "space_group": "Amm2", "property": "Bader charges", "method": {"name": "r²SCAN, with Bader's analysis of the density", "program": "our DFT code", "known_error": "In our tests on over 100 crystals, our DFT code's and VASP's mean charges of an element differed by 0.01 e in the median, and by about 0.3 e at most, in perchlorates, where our DFT code's match a calculation with all the electrons."}, "notes": ["A Bader charge is not an oxidation state: in a salt it's usually smaller, and in an alloy it also counts how the atoms share the space.", "Our own script averages the atoms' charges, and gives any maximum of the density on a bond between two like atoms of a non-metal or metalloid to those atoms.", "Electrons between the atoms, as in an electride, count as an atom's unless the density has a maximum there.", "The values leave out spin–orbit coupling."], "structure": {"cell": {"a": 3.948, "b": 12.684, "c": 7.355}, "sites": [["Y", "2a", 0, 0, 0], ["Y", "4d", 0, 0.1964, 0.3633], ["Mg", "4e", 0.5, 0.1188, 0.6952], ["Rh", "2a", 0, 0, 0.5538], ["Pt", "4e", 0.5, 0.17, 0.067], ["Zn", "2b", 0.5, 0, 0.3258]], "relaxed_in": "r²SCAN", "starting_structure": "a calculated one from the Open Quantum Materials Database"}, "values": {"mean_charges_e": {"Y": 1.68, "Mg": 1.42, "Rh": -2.65, "Pt": -2.5, "Zn": -0.22}, "mean_basin_volumes_Å3": {"Y": 15.8, "Mg": 7.3, "Rh": 34.8, "Pt": 34.9, "Zn": 17.6}}, "ground_state": {"method": "r²SCAN", "program": "our DFT code", "energy_above_hull_meV_per_atom": 17, "magnetic_order": "none"}, "run_times": {"this_property": ["Our DFT code, r²SCAN single point with Bader charges (9 atoms, 480 k-points): 52 s on 4 vCPUs (AMD EPYC)."]}}